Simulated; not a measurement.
{"formula": "Lu3ScO6", "space_group": "R-3", "property": "point defect", "of": {"defect": "Zr on Sc's site", "site": ["Sc", "3b", 0, 0, 0.5]}, "method": {"name": "HSE06 supercell at one k-point, with the atoms held where r²SCAN left them after a search in PBEsol, and corrected for its size", "program": "VASP 6.6.1, with our DFT code for the band gap and the permittivities, and pydefect 0.10.1 for the correction"}, "notes": ["VASP then ran HSE06 on five of the defect's structures and on the perfect cell, with the atoms held. Those are the states that were stable in r²SCAN or might become so, with any other spin that lay lowest in PBEsol but that neither of the two could hold, and the hybrid hasn't tested any other charge. The valence-band top is the perfect cell's highest level, moved by r²SCAN's step from its k-point to the true top, and the gap of 6.0 eV is HSE06's by our DFT code.", "Where Zr has a partly filled d or f shell, its levels are less sure, since its structures and spins come from semilocal functionals, and a hybrid too can misplace such a shell.", "Only the nearest neighbours are listed, so longer bonds may be left out.", "The remaining notes are on the crystal's structure and ground state.", "The gap in r²SCAN is typically 20 to 30% too narrow, by our tests."], "caution": "Some of these results are doubtful; see the notes after them.", "values": {"host_band_gap_eV": 5.95, "stable_charges": [1, 0, -1], "transition_levels": [{"charges": "+1/0", "above_valence_band_eV": 5.27, "below_conduction_band_eV": 0.68}, {"charges": "0/-1", "above_valence_band_eV": 5.42, "below_conduction_band_eV": 0.53}]}, "structure": {"cell": {"a": 9.266, "c": 10.786}, "sites": [["Lu", "18f", 0.0411, 0.2666, 0.2062], ["Sc", "3a", 0, 0, 0], ["Sc", "3b", 0, 0, 0.5], ["O", "18f", 0.0258, 0.2112, 0.4024], ["O", "18f", 0.0279, 0.1865, 0.8771]], "relaxed_in": "r²SCAN", "starting_structure": "a guess, made by putting other elements into another crystal's structure, and relaxing or resizing it with learned potentials"}, "ground_state": {"method": "r²SCAN", "program": "our DFT code", "energy_above_hull_meV_per_atom": 0, "magnetic_order": "none"}, "notes_on_the_results": {"notes": ["Charges from +1 to −3 were calculated, in a supercell of 80 atoms whose images lie 10.8 Å apart. There, at one mean-value k-point, away from Γ, VASP relaxed 20 defect structures with PBEsol, and then, with r²SCAN, the best at each charge that the defect held. A relaxation stops, often at its first step in the second functional, once it is predicted to gain under 4 meV more in the first or 8 meV in the second, and that gain is counted. One that runs out of steps may have up to 50 meV left. The size correction (after Kumagai and Oba) uses a static permittivity of 11.4 to 13.1 by axis. Of two sites it is on the one that is lowest at a charge of +1, by 0.15 eV in PBEsol. Its other charges were started only there, and on another site its levels may differ.", "As the Fermi level rises through the gap, the defect's charge goes from +1 to 0, then −1. (+1/0) lies 5.27 eV above the valence-band top and 0.68 eV below the conduction-band bottom. (0/−1) lies 5.42 eV above the valence-band top and 0.53 eV below the conduction-band bottom.", "Counting from the valence-band top, the study from r²SCAN's energies, in the same gap, has (+1/0) at 5.14 eV; (0/−1) at 5.34 eV; (−1/−3) at 5.91 eV.", "At a charge of +1, it has 6 O at 2.11 Å, where Sc had 6 O at 2.13 Å. At a charge of 0, with one unpaired electron and 64% of the atoms' spin on one Zr, it has 6 O at 2.13 to 2.21 Å, where Sc had 6 O at 2.13 Å. At a charge of −1, it has 6 O at 2.11 to 2.27 Å, where Sc had 6 O at 2.13 Å, and lies 0.3 Å off the site.", "The charge 0 is stable by only 0.08 eV, which is within this method's error, so it may not be stable at all. HSE06 often makes so wide a gap too narrow, by a few tenths of an eV or, in the widest, by over 2 eV, so levels may lie further from one edge or both than is given, and one just inside the true gap may be missed."], "on_the_method": {"known_error": "Twenty donors' levels were 0.13 eV from measured ones on average, but the eight deeper than 0.1 eV were 0.3 off and the worst 1.2."}}, "run_times": {"this_property": ["Our DFT code, r²SCAN single point (20 atoms, 54 k-points): 12 s on 4 vCPUs (AMD EPYC).", "Our DFT code, HSE06 single point (20 atoms, 3×3×3 k-mesh): 44 s on 16 vCPUs (AMD EPYC).", "Our DFT code, r²SCAN single point with band energies (20 atoms, 81 k-points, bands at 4 k-points): 15 s on 4 vCPUs (AMD EPYC).", "Our DFT code, r²SCAN DFPT Γ-point phonons, permittivity and Born charges with their ground state (20 atoms, 54 k-points, further k-points of its own for the field's response): 61 s on 16 vCPUs (AMD EPYC).", "pydefect, finite-size charge corrections, 26 runs: 2 to 3 s each on 4 vCPUs (AMD EPYC), summing to 60 s.", "Its runs, timed or not, include those on the perfect crystal, and the semilocal search for the defect's structures."]}}